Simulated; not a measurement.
{"formula": "Ba2BiAlTe5", "space_group": "Cmc2_1", "property": "relaxed structure and formation energy", "method": {"name": "r²SCAN+rVV10", "program": "dft", "known_error": "On compounds with a large volume per atom in our tests, it missed measured formation enthalpies by 0.06 eV per atom and volumes by 1.7% on average. Its competing phases and elements may have used one too. Put on one zero, their energies agreed within 0.13 meV per atom in nine of ten, but about one magnetic run in fifty ended in another state."}, "notes": ["A learned potential took the relaxation's first steps, and DFT finished it. No distortion of lower symmetry was looked for, except any that an order of spins or orbitals brings, so the crystal may be unstable against one.", "The values with spin–orbit coupling rest on a further run, with no atom moved. All the others leave it out. In our tests on four compounds of Pb, formation energies lay 0.12 eV per atom below measured enthalpies on average without the coupling, and 0.03 below with it.", "The hull is built from a list of measured and predicted phases of these elements, in the same method. Most of those were relaxed by a learned potential and then loosely by DFT, which in a few left the potential's cell as it was.", "Without spin–orbit coupling, which lowers free atoms of Tl, Pb, Bi and Po, the cohesive energy is too high.", "A label such as Ba1 counts that element's sites, in the structure's order.", "The formation energy is relative to bcc Ba, rhombohedral Bi, fcc Al and trigonal Te.", "Our list of phases has no other structure of this formula, so none was compared.", "Without spin–orbit coupling, the gap in r²SCAN+rVV10 of a compound of Pb, Bi or Po can be far wider than the real one, as it is in PbTe and Bi₂Te₃.", "With spin–orbit coupling a gap in r²SCAN+rVV10 is usually too narrow, so it needn't be nearer the real one than the gap without."], "structure": {"cell": {"a": 4.511, "b": 20.168, "c": 14.237}, "sites": [["Ba", "4a", 0, 0.116, 0], ["Ba", "4a", 0, 0.1259, 0.3605], ["Bi", "4a", 0, 0.2054, 0.6578], ["Al", "4a", 0, 0.4413, 0.264], ["Te", "4a", 0, 0.0365, 0.6617], ["Te", "4a", 0, 0.2899, 0.011], ["Te", "4a", 0, 0.3148, 0.3172], ["Te", "4a", 0, 0.352, 0.679], ["Te", "4a", 0, 0.5041, 0.4219]], "relaxed_in": "r²SCAN+rVV10", "before_relaxation": {"source": "a calculated one from the Alexandria database", "space_group": "Cmc2_1", "cell": {"a": 4.554, "b": 20.922, "c": 14.145}, "sites": [["Ba", "4a", 0, 0.1133, 0], ["Ba", "4a", 0, 0.1238, 0.369], ["Bi", "4a", 0, 0.2116, 0.6565], ["Al", "4a", 0, 0.4344, 0.2485], ["Te", "4a", 0, 0.0486, 0.642], ["Te", "4a", 0, 0.2824, 0.0067], ["Te", "4a", 0, 0.3146, 0.3144], ["Te", "4a", 0, 0.3545, 0.6826], ["Te", "4a", 0, 0.4997, 0.4056]]}}, "values": {"formation_energy_eV_per_atom": -1.199, "energy_above_hull_meV_per_atom": 0, "cohesive_energy_eV_per_atom": 3.78, "band_gap_eV": 1.52, "gap_is_direct": false, "least_direct_gap_eV": 1.56, "density_g_per_cm3": 5.89, "volume_Å3_per_atom": 35.98, "magnetic_order": "none", "formation_energy_with_spin_orbit_eV_per_atom": -1.167, "band_gap_with_spin_orbit_eV": 1.09, "least_direct_gap_with_spin_orbit_eV": 1.15, "dimensions_of_bonding": 3, "is_polar": true, "nearest_neighbours_Å": {"Al–Te": 2.58, "Bi–Te": 2.97, "Ba–Te": 3.45}, "neighbours": {"Ba1": "8 Te at 3.46 to 3.84 Å", "Ba2": "8 Te (7 at 3.45 to 3.86 and 1 at 4.33 Å) [1 more Te at 4.65 Å]", "Bi": "6 Te at 2.97 to 3.41 Å [BiTe₆ octahedron, uneven bonds, angles 82 to 94°]", "Al": "4 Te (1 at 2.58, 1 at 2.66 and 2 at 2.72 Å) [AlTe₄ tetrahedron, angles 103 to 113°]", "Te1": "2 Al at 2.72 Å (112° apart), 1 Bi at 3.41 Å and 2 Ba at 3.84 and 4.33 Å", "Te2": "2 Bi at 3.08 Å (94° apart) and 3 Ba (1 at 3.51 and 2 at 3.54 Å)", "Te3": "1 Al at 2.66 Å, 2 Bi at 3.23 Å and 3 Ba (2 at 3.72 and 1 at 3.86 Å)", "Te4": "1 Bi at 2.97 Å and 4 Ba at 3.46 Å", "Te5": "1 Al at 2.58 Å and 4 Ba (2 at 3.45 and 2 at 3.49 Å)"}, "lowest_mixture_of_other_formulas": [{"formula": "BaAl2Te4", "space_group": "P4/nbm", "share_of_atoms": 0.389, "formation_energy_eV_per_atom": -1.061, "structure_is_from": "the Materials Project"}, {"formula": "BaTe", "space_group": "Fm-3m", "share_of_atoms": 0.333, "formation_energy_eV_per_atom": -2.114, "structure_is_from": "the Materials Project"}, {"formula": "Bi2Te3", "space_group": "R-3m", "share_of_atoms": 0.278, "formation_energy_eV_per_atom": -0.268, "structure_is_from": "the Materials Project"}], "energy_above_that_mixture_meV_per_atom": -7}, "notes_on_the_results": {"notes": ["Through its 8 Te, Ba1 shares faces with 3 Ba, edges with 3 Ba, 3 Bi and 2 Al, and corners with 4 Ba, 3 Bi and 2 Al. Through its 8 Te, Ba2 shares faces with 3 Ba, edges with 3 Ba, 3 Bi and 2 Al, and corners with 4 Ba, 3 Bi and 1 Al. Through its 6 Te, Bi shares edges with 6 Ba, 2 Bi and 2 Al, and corners with 6 Ba. Through its 4 Te, Al shares edges with 4 Ba and 2 Bi, and corners with 3 Ba and 2 Al (Al–Te–Al 112°).", "No moments survive from a start with parallel spins.", "The band gap is indirect, from a point near k = (0.21, 1, 0) to Γ. The least direct gap lies at Γ. Here k is in the reciprocal axes of the conventional cell."]}, "run_times": {"relaxation_and_ground_state": ["The learned potential PET-MAD, first guess at the structure, which DFT may not use (18 atoms): 13 s on 4 vCPUs (Intel Xeon).", "r²SCAN+rVV10 single point, 2 runs (18 atoms): 22 s (10 k-points) and 83 s (20 k-points, spin-polarised) on 4 vCPUs (AMD EPYC).", "r²SCAN+rVV10 relaxation, 2 runs (18 atoms): 25 s (81 k-points, 2 steps) and 42 s (20 k-points, 10 steps) on 16 vCPUs (AMD EPYC).", "r²SCAN+rVV10 single point with band energies, 2 runs (18 atoms, 20 k-points): 17 s (bands at 11 k-points) and 19 s (bands at 27 k-points) on 16 vCPUs (AMD EPYC).", "r²SCAN+rVV10+SOC single point with band energies, 2 runs (18 atoms, 10 k-points): 40 s (with a search for the band edges over many further k-points) and 41 s (bands at 8 k-points) on 16 vCPUs (AMD EPYC).", "Together these used 57 vCPU-minutes."]}}